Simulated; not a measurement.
{"series": "NH₃ splitting across Sn–O in amorphous films", "what_changes": "the film", "about": "These values are gathered from the members' own records, and the series may have further members that aren't given here. A pair of members is compared in the methods that have both. The methods disagree on it if two put it in opposite orders, each by more than any stated margin, and it's otherwise too close to tell if one is within that margin. Signs are counted likewise. A percentage is null where the mean size is within the margin. Agreement between methods doesn't show that they're right.", "quantities": [{"quantity": "the lowest energy of reaction, in eV", "methods_and_checks": ["Plane-wave PAW DFT in VASP 6.6.1, at Γ, in periodic amorphous cells with no surface, which a learned potential quenched or annealed and DFT relaxed. The learned potential PET-MAD searched the bonds, and r²SCAN+rVV10 repeated a few. The other methods are single points at its structures. A molecule H–Y splits across a bond M–X, to give M–Y and X–H. It reacts, with no second one to help it, and energies have no zero-point term. A top is a path's highest saddle, and its barrier counts from the lowest minimum found before it, inside the film. A lowest value is among the few bonds that DFT repeated, and a typical one is a mean over about three near the potential's median. Energies over the free gas include the strain of making room in a cell of fixed volume, which a surface would spare, and which can outweigh the bonds' own energies in a dense film or for a large molecule. At a metal, Y usually ends among several cations, of which M is only one and needn't be the nearest, so a film's different bonds can give much the same products. In a silicate X may have no second Si, so that the reaction there cuts no bridge between two Si. These reactions missed our thin check against measurements: the lowest energies of reaction were about 1.1 eV (530%) too low, the measured ones lay between our lowest and typical ones, and one of three orders was wrong. In small molecules all four functionals put such tops about 0.2 eV (15%) under CCSD(T)'s, so their agreement doesn't bound the error. A typical value is also unsure by about 0.2 eV (11 to 27%), from the choice of bonds. In films with a metal, a harder search moved values by up to 0.4 eV (about half their size), and a large molecule's typical ones by far more."], "members": [{"member": "amorphous SnO₂", "r²SCAN+rVV10": -0.95, "r²SCAN": -0.6, "rev-vdW-DF2": -0.62, "PBE0-D3(BJ)": -1.02}, {"member": "amorphous ZnSnO₃", "r²SCAN+rVV10": -0.03, "r²SCAN": 0.32, "rev-vdW-DF2": 0.31, "PBE0-D3(BJ)": -0.02}], "agreement": {"margin": 0.1, "all methods": {"on_each_member's_sign": {"agree": 1, "disagree": 0, "too_close_to_tell": 1}, "on_each_pair's_order": {"agree": 1, "disagree": 0}}, "r²SCAN against r²SCAN+rVV10": {"on_each_member's_sign": {"agree": 1, "disagree": 0, "too_close_to_tell": 1}, "on_each_pair's_order": {"agree": 1, "disagree": 0}, "mean_difference": 0.35, "mean_absolute_difference_as_percent_of_the_mean_size": 71.4, "mean_absolute_difference_in_changes_between_members_as_percent_of_their_mean_size": 0.0}, "rev-vdW-DF2 against r²SCAN+rVV10": {"on_each_member's_sign": {"agree": 1, "disagree": 0, "too_close_to_tell": 1}, "on_each_pair's_order": {"agree": 1, "disagree": 0}, "mean_difference": 0.335, "mean_absolute_difference_as_percent_of_the_mean_size": 68.4, "mean_absolute_difference_in_changes_between_members_as_percent_of_their_mean_size": 1.1}, "PBE0-D3(BJ) against r²SCAN+rVV10": {"on_each_member's_sign": {"agree": 1, "disagree": 0, "too_close_to_tell": 1}, "on_each_pair's_order": {"agree": 1, "disagree": 0}, "mean_difference": -0.03, "mean_absolute_difference_as_percent_of_the_mean_size": 8.2, "mean_absolute_difference_in_changes_between_members_as_percent_of_their_mean_size": 8.7}}}, {"quantity": "a typical top over the free gas, in eV", "methods_and_checks": ["Plane-wave PAW DFT in VASP 6.6.1, at Γ, in periodic amorphous cells with no surface, which a learned potential quenched or annealed and DFT relaxed. The learned potential PET-MAD searched the bonds, and r²SCAN+rVV10 repeated a few. The other methods are single points at its structures. A molecule H–Y splits across a bond M–X, to give M–Y and X–H. It reacts, with no second one to help it, and energies have no zero-point term. A top is a path's highest saddle, and its barrier counts from the lowest minimum found before it, inside the film. A lowest value is among the few bonds that DFT repeated, and a typical one is a mean over about three near the potential's median. Energies over the free gas include the strain of making room in a cell of fixed volume, which a surface would spare, and which can outweigh the bonds' own energies in a dense film or for a large molecule. At a metal, Y usually ends among several cations, of which M is only one and needn't be the nearest, so a film's different bonds can give much the same products. In a silicate X may have no second Si, so that the reaction there cuts no bridge between two Si. These reactions missed our thin check against measurements: the lowest energies of reaction were about 1.1 eV (530%) too low, the measured ones lay between our lowest and typical ones, and one of three orders was wrong. In small molecules all four functionals put such tops about 0.2 eV (15%) under CCSD(T)'s, so their agreement doesn't bound the error. A typical value is also unsure by about 0.2 eV (11 to 27%), from the choice of bonds. In films with a metal, a harder search moved values by up to 0.4 eV (about half their size), and a large molecule's typical ones by far more."], "members": [{"member": "amorphous SnO₂", "note": "It's over 3 bonds. M and X stay bonded at 1 of them. A doubt at one of them: With the gas taken from the path's start, the film relaxes to a form 0.14 eV over its first, so energies over the bare film may be too high by as much, and the barrier off by as much.", "r²SCAN+rVV10": 2.75, "r²SCAN": 3.09, "rev-vdW-DF2": 3.08, "PBE0-D3(BJ)": 2.49}, {"member": "amorphous ZnSnO₃", "note": "It's over 3 bonds. M and X stay bonded at 1 of them. A doubt at one of them: It isn't known whether the film goes back to what it was once the gas is taken away. The path's stretches weren't all joined by saddles' own descents, so it may have a further hump. A doubt at one of them: With the gas taken from the path's start, the film relaxes to a form 1.60 eV over its first, so energies over the bare film may be too high by as much, and the barrier off by as much. The path's stretches weren't all joined by saddles' own descents, so it may have a further hump. A doubt at one of them: With the gas taken from the path's start, the film relaxes to a form 0.19 eV over its first, so energies over the bare film may be too high by as much, and the barrier off by as much.", "r²SCAN+rVV10": 2.31, "r²SCAN": 2.66, "rev-vdW-DF2": 2.56, "PBE0-D3(BJ)": 2.34}], "agreement": {"margin": 0.1, "all methods": {"on_each_member's_sign": {"agree": 2, "disagree": 0}, "on_each_pair's_order": {"agree": 1, "disagree": 0}}, "r²SCAN against r²SCAN+rVV10": {"on_each_member's_sign": {"agree": 2, "disagree": 0}, "on_each_pair's_order": {"agree": 1, "disagree": 0}, "mean_difference": 0.345, "mean_absolute_difference_as_percent_of_the_mean_size": 13.6, "mean_absolute_difference_in_changes_between_members_as_percent_of_their_mean_size": 2.3}, "rev-vdW-DF2 against r²SCAN+rVV10": {"on_each_member's_sign": {"agree": 2, "disagree": 0}, "on_each_pair's_order": {"agree": 1, "disagree": 0}, "mean_difference": 0.29, "mean_absolute_difference_as_percent_of_the_mean_size": 11.5, "mean_absolute_difference_in_changes_between_members_as_percent_of_their_mean_size": 18.2}, "PBE0-D3(BJ) against r²SCAN+rVV10": {"on_each_member's_sign": {"agree": 2, "disagree": 0}, "on_each_pair's_order": {"agree": 1, "disagree": 0}, "mean_difference": -0.115, "mean_absolute_difference_as_percent_of_the_mean_size": 5.7, "mean_absolute_difference_in_changes_between_members_as_percent_of_their_mean_size": 65.9}}}, {"quantity": "a typical energy of reaction, in eV", "methods_and_checks": ["Plane-wave PAW DFT in VASP 6.6.1, at Γ, in periodic amorphous cells with no surface, which a learned potential quenched or annealed and DFT relaxed. The learned potential PET-MAD searched the bonds, and r²SCAN+rVV10 repeated a few. The other methods are single points at its structures. A molecule H–Y splits across a bond M–X, to give M–Y and X–H. It reacts, with no second one to help it, and energies have no zero-point term. A top is a path's highest saddle, and its barrier counts from the lowest minimum found before it, inside the film. A lowest value is among the few bonds that DFT repeated, and a typical one is a mean over about three near the potential's median. Energies over the free gas include the strain of making room in a cell of fixed volume, which a surface would spare, and which can outweigh the bonds' own energies in a dense film or for a large molecule. At a metal, Y usually ends among several cations, of which M is only one and needn't be the nearest, so a film's different bonds can give much the same products. In a silicate X may have no second Si, so that the reaction there cuts no bridge between two Si. These reactions missed our thin check against measurements: the lowest energies of reaction were about 1.1 eV (530%) too low, the measured ones lay between our lowest and typical ones, and one of three orders was wrong. In small molecules all four functionals put such tops about 0.2 eV (15%) under CCSD(T)'s, so their agreement doesn't bound the error. A typical value is also unsure by about 0.2 eV (11 to 27%), from the choice of bonds. In films with a metal, a harder search moved values by up to 0.4 eV (about half their size), and a large molecule's typical ones by far more."], "members": [{"member": "amorphous SnO₂", "note": "It's over 3 bonds. M and X stay bonded at 1 of them. A doubt at one of them: With the gas taken from the path's start, the film relaxes to a form 0.14 eV over its first, so energies over the bare film may be too high by as much, and the barrier off by as much.", "r²SCAN+rVV10": 1.96, "r²SCAN": 2.3, "rev-vdW-DF2": 2.34, "PBE0-D3(BJ)": 1.72}, {"member": "amorphous ZnSnO₃", "note": "It's over 3 bonds. M and X stay bonded at 1 of them. A doubt at one of them: It isn't known whether the film goes back to what it was once the gas is taken away. A doubt at one of them: With the gas taken from the path's start, the film relaxes to a form 1.60 eV over its first, so energies over the bare film may be too high by as much, and the barrier off by as much. A doubt at one of them: With the gas taken from the path's start, the film relaxes to a form 0.19 eV over its first, so energies over the bare film may be too high by as much, and the barrier off by as much.", "r²SCAN+rVV10": 1.46, "r²SCAN": 1.82, "rev-vdW-DF2": 1.68, "PBE0-D3(BJ)": 1.53}], "agreement": {"margin": 0.1, "all methods": {"on_each_member's_sign": {"agree": 2, "disagree": 0}, "on_each_pair's_order": {"agree": 1, "disagree": 0}}, "r²SCAN against r²SCAN+rVV10": {"on_each_member's_sign": {"agree": 2, "disagree": 0}, "on_each_pair's_order": {"agree": 1, "disagree": 0}, "mean_difference": 0.35, "mean_absolute_difference_as_percent_of_the_mean_size": 20.5, "mean_absolute_difference_in_changes_between_members_as_percent_of_their_mean_size": 4.0}, "rev-vdW-DF2 against r²SCAN+rVV10": {"on_each_member's_sign": {"agree": 2, "disagree": 0}, "on_each_pair's_order": {"agree": 1, "disagree": 0}, "mean_difference": 0.3, "mean_absolute_difference_as_percent_of_the_mean_size": 17.5, "mean_absolute_difference_in_changes_between_members_as_percent_of_their_mean_size": 32.0}, "PBE0-D3(BJ) against r²SCAN+rVV10": {"on_each_member's_sign": {"agree": 2, "disagree": 0}, "on_each_pair's_order": {"agree": 1, "disagree": 0}, "mean_difference": -0.085, "mean_absolute_difference_as_percent_of_the_mean_size": 9.1, "mean_absolute_difference_in_changes_between_members_as_percent_of_their_mean_size": 62.0}}}]}